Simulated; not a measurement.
{"formula": "Ca4OCl6", "space_group": "P6_3mc", "property": "Bader charges", "method": {"name": "r²SCAN, with Bader's analysis of the density", "program": "our DFT code", "known_error": "In our tests on over 100 crystals, our DFT code's and VASP's mean charges of an element differed by 0.01 e in the median, and by about 0.3 e at most, in perchlorates, where our DFT code's match a calculation with all the electrons."}, "notes": ["A Bader charge is not an oxidation state: in a salt it's usually smaller, and in an alloy it also counts how the atoms share the space.", "Our own script averages the atoms' charges, and gives any maximum of the density on a bond between two like atoms of a non-metal or metalloid to those atoms.", "The remaining notes are on the crystal's structure and ground state.", "The gap of a halide in r²SCAN is typically 25 to 35% too narrow, by our tests."], "structure": {"cell": {"a": 9.055, "c": 6.849}, "sites": [["Ca", "2b", "1/3", "2/3", 0], ["Ca", "6c", 0.1985, 0.8015, 0.4267], ["O", "2b", "1/3", "2/3", 0.3209], ["Cl", "6c", 0.1372, 0.8628, 0.0425], ["Cl", "6c", 0.4635, 0.5365, 0.7178]], "relaxed_in": "r²SCAN", "starting_structure": "a calculated one from the Materials Project"}, "values": {"mean_charges_e": {"Ca": 1.61, "O": -1.47, "Cl": -0.83}, "mean_basin_volumes_Å3": {"Ca": 13.1, "O": 15.5, "Cl": 29.1}}, "ground_state": {"method": "r²SCAN", "program": "our DFT code", "energy_above_hull_meV_per_atom": 0, "magnetic_order": "none"}, "run_times": {"this_property": ["Our DFT code, r²SCAN single point with Bader charges (22 atoms, 96 k-points): 35 s on 4 vCPUs (AMD EPYC)."]}}